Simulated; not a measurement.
{"formula": "CsSCN", "space_group": "Pnma", "property": "surface energy and band edges", "of": {"face": "(1 0 0)", "termination": "S, with C (out of CsC) at 1.22 Å, N at 2.12 Å, Cs (out of CsC) at 2.43 Å and S at 3.94 Å beneath it as cut"}, "method": {"name": "r²SCAN+rVV10 on a slab, with HSE06 for the band edges that are marked so", "program": "dft", "known_error": "In our tests on ten faces, ionisation energies were on average 0.4 eV off in HSE06 and 0.8 in r²SCAN, and up to 1.1 and 1.7 too low (MgO), and seven faces' affinities 0.3 and 0.4 eV off on average, and up to 0.9 and 1.2; the surface energy is untested."}, "notes": ["The band edges are the crystal's own, and leave out the face's states in the gap.", "The cut isn't flat, but goes round some atoms.", "The cut breaks 19.4 Cs–S (3.66 to 3.83 Å) and 3.9 Cs–N (3.13 Å) bonds per nm², for the two new faces together.", "The slab is bare and stoichiometric. A learned potential (PET-OMat) chose its cut and starting positions, from which r²SCAN+rVV10 relaxed it, with its middle held. A reconstruction may have been missed.", "The remaining notes are on the crystal's structure and ground state.", "The gap in r²SCAN+rVV10 is typically 20 to 30% too narrow, by our tests."], "structure": {"cell": {"a": 7.885, "b": 6.186, "c": 8.346}, "sites": [["Cs", "4c", 0.1768, 0.25, 0.1094], ["C", "4c", 0.1697, 0.25, 0.5605], ["N", "4c", 0.2845, 0.25, 0.4698], ["S", "4c", 0.0153, 0.25, 0.6906]], "relaxed_in": "r²SCAN+rVV10", "starting_structure": "a calculated one from the Materials Project", "slab": {"atoms": 48, "thickness_A": 23.7, "surface_cell": {"a": 6.19, "b": 8.35, "gamma": 90.0}}}, "values": {"surface_energy_J_per_m2": 0.36, "ionisation_energy_eV": 7.18, "electron_affinity_eV": 2.53, "ionisation_energy_hse06_eV": 7.68, "electron_affinity_hse06_eV": 2.23, "gap_at_face_eV": 3.66, "filled_surface_states_above_valence_top_eV": 0.99, "tensile_surface_stress_averaged_over_directions_N_per_m": 0.1, "outer_atoms_move_out_from_slab_middle_A": {"S": -0.19}}, "ground_state": {"method": "r²SCAN+rVV10", "program": "dft", "energy_above_hull_meV_per_atom": 9, "magnetic_order": "none"}, "notes_on_the_results": {"notes": ["Another cut of this face gives 0.22 J/m²."]}, "run_times": {"this_property": ["The learned potential PET-OMat, first guess at the structure, which DFT may not use (16 atoms): 9 s on 4 vCPUs (Intel Xeon).", "The learned potential PET-OMat, screening and relaxations of candidate slabs, 3 runs (at most 128 atoms): from 56 s (1 face) to 7.2 min (12 faces) on 16 vCPUs, summing to 9.9 min.", "r²SCAN+rVV10 relaxation in a fixed cell, 8 runs (cell with vacuum): from 20 s (32 atoms, 9 k-points, 5 steps) to 36 s (48 atoms, 6 k-points, 5 steps) on 16 vCPUs (Intel Xeon), summing to 3.7 min.", "r²SCAN+rVV10 single point, 8 runs (cell with vacuum): from 11 s (32 atoms, 9 k-points) to 40 s (48 atoms, 12 k-points) on 16 vCPUs (Intel Xeon), summing to 2.8 min.", "r²SCAN+rVV10 single point, 7 runs: from 7 s (16 atoms, 36 k-points) to 41 s (32 atoms, 4 k-points, cell with vacuum) on 4 vCPUs, summing to 2.3 min.", "r²SCAN+rVV10 single point with band energies, 4 runs (48 atoms, bands at 16 k-points, cell with vacuum): from 32 s (9 k-points) to 54 s (12 k-points) on 16 vCPUs (Intel Xeon), summing to 3.0 min.", "r²SCAN+rVV10 single point with band energies, 2 runs (16 atoms, bands at 1 k-point): 19 s (3×3×3 k-mesh) and 19 s (16 k-points) on 4 vCPUs (Intel Xeon).", "HSE06 single point with band energies (16 atoms, 3×3×3 k-mesh, bands at 2 k-points): 16 s on 16 vCPUs (Intel Xeon).", "HSE06 single point, 4 runs (32 atoms, 4 k-points, cell with vacuum): 22 to 44 s each on 16 vCPUs, summing to 2.0 min.", "Together these used 6.0 vCPU-hours.", "These runs were for 4 cuts of its faces together."]}}